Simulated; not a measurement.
{"formula": "Nb2NiTe6", "space_group": "C2/m", "property": "electric field gradients and quadrupole couplings", "method": {"name": "r²SCAN+rVV10", "program": "our DFT code", "known_error": "In our tests on 74 crystals, 83 quadrupole couplings of various elements lay typically 10% from the measured ones, and within 25% four times in five, though small ones can be far off."}, "notes": ["The gradients are for atoms at rest. Vzz is the tensor's principal value of largest size. A coupling is the size of eQVzz/h, for the isotope's tabulated quadrupole moment Q (Stone, IAEA, INDC(NDS)-0833, 2021). A site's number counts its element's sites in the structure's order.", "Spin–orbit coupling is left out, which can move the gradients at and beside Te. In our tests it moved some heavy elements' by next to nothing, and Bi's in Bi₂Se₃ by over half.", "The gradient at Ni is less sure than the known error says. In our repeats of gradients over 0.3 × 10²¹ V/m² that passed our other checks, our DFT code's and VASP's sizes differed by over a quarter at 17 of 48 sites of Ni and 12 of 44 of Ir, against 4% of all others."], "caution": "Some of these results are doubtful; see the notes after them.", "structure": {"cell": {"a": 13.74, "b": 3.591, "c": 11.188, "beta": 118.6}, "sites": [["Ni", "2a", 0, 0, 0], ["Nb", "4i", 0.3296, 0, 0.7187], ["Te", "4i", -0.0043, 0, 0.2224], ["Te", "4i", 0.2068, 0, 0.1154], ["Te", "4i", 0.3385, 0, 0.461]], "relaxed_in": "r²SCAN+rVV10", "starting_structure": "a guess, made by putting other elements into a structure that a learned potential had relaxed, and scaling its cell"}, "values": {"sites": {"Ni": {"Vzz_1e21_V_per_m2": -7.9, "asymmetry": 0.2, "isotope": "61Ni", "quadrupole_coupling_size_MHz": 30.9, "highest_NQR_line_MHz": 15.6}, "Nb": {"Vzz_1e21_V_per_m2": 2.83, "asymmetry": 0.57, "Vzz_axis": "at 84° to its shortest bond (to Te)", "isotope": "93Nb", "quadrupole_coupling_size_MHz": 21.9, "highest_NQR_line_MHz": 3.55}, "Te1": {"Vzz_1e21_V_per_m2": -25.5, "asymmetry": 0.3}, "Te2": {"Vzz_1e21_V_per_m2": 15.6, "asymmetry": 0.45}, "Te3": {"Vzz_1e21_V_per_m2": -8.98, "asymmetry": 0.49}}}, "ground_state": {"method": "r²SCAN+rVV10", "program": "our DFT code", "energy_above_hull_meV_per_atom": 45, "magnetic_order": "none"}, "notes_on_the_results": {"notes": ["By Löwdin's projections, Nb's d orbitals hold 4.33 electrons, and dxy + dx²−y² − (dxz + dyz)/2 − dz² is +0.07, with z along the axis of Vzz. These counts move charge from anions to cations, so they compare only between sites with like neighbours, and to about 0.03 electron. A positive imbalance makes Vzz more positive, but uneven p orbitals, which aren't counted, often outweigh it.", "At Ni, Te1, Te2 and Te3, a coarser mesh of k-points may change the gradient by up to a quarter, or by 0.04 × 10²¹ V/m² where it is small."]}, "run_times": {"this_property": ["Our DFT code, r²SCAN+rVV10 single point with electric field gradients, 2 runs (9 atoms): 24 s (800 k-points) and 43 s (1,728 k-points) on 16 vCPUs (AMD EPYC).", "Our DFT code, r²SCAN+rVV10 single point (9 atoms, 400 k-points): 22 s on 16 vCPUs (AMD EPYC).", "Together these used 24 vCPU-minutes."]}}